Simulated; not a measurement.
{"material": "amorphous Al₀.₈Ta₀.₂O₁.₇ on Ge", "family": "amorphous insulators on silicon, germanium and other cubic channels", "design": {"channel": "Ge", "host": "Al", "guest": "Ta", "share": 0.2, "nitrogen": 0}, "what": "band alignment of amorphous Al₀.₈Ta₀.₂O₁.₇ and Ge(001), as the mean of 10 stacks", "method": "A stack is periodic, with two abrupt interfaces on Ge(001), and has no native oxide, interlayer or hydrogen. No fixed charge is added. The insulator has just enough extra anions to take the electrons of the faces' cut bonds. The insulator was melted and quenched between the faces by the learned potential PET-MAD, with every mass set to 25 u, under restraints that keep the channel whole, its back bonds free of anions, the anions apart and the film unpolarised. Then r²SCAN relaxed it for up to about eight steps at one k-point, with the channel's inner planes held, and lined up the two sides by the potentials at their atoms. The insulator's edges are medians over 6 cells of the glass alone, which PET-MAD quenched and r²SCAN relaxed. They are from PBE0 with 1/ε∞ of exact exchange, in one snapshot of PET-MAD's zero-point and 300 K vibrations. The channel's edges are HSE06's at r²SCAN's lattice, with the valence edge raised as spin–orbit coupling raises r²SCAN's. The code is our DFT code, but for the channel's lattice and spin–orbit shift and the glass's ε∞, which are VASP's. VASP is version 6.6.1, in our patched build r9 for the channel, and our patched build r10 for the permittivity. Stacks and cells of the glass are tested by their structures, with limits of our own, and those that fail are left out of the means. A stack fails if no chain of bonds leads through its insulator, if it holds a molecule of N₂, or if it partly crystallised. A cell of the glass fails for either of the last two reasons, and also counts as partly crystallised if neighbouring cations' bond-order vectors q₆ overlap by over 0.5 on average. One with a bond between two anions is also run in r²SCAN on 2×2×2 k-points, and fails unless it has a gap of at least 0.5 eV there. Any that fail several tests are counted under only one. The method's own check against measurements was made without these tests. In 5 of the 6 cells of the glass that count, the conduction edge passes over a different number of empty levels in the snapshot than at rest, so its shift with the vibrations is partly a change of level. PET-MAD gives forces in two ways, as the gradient of its energy and by a quicker direct prediction, which needn't agree with it. The glass alone was quenched with the gradient. The stacks, and the glasses in the method's own check against measurements, were quenched with the direct forces. On average, the middles of the stacks' films are 93% as dense as the glass. The optical permittivity is from r²SCAN in VASP.", "check_against_measurements": {"summary": "This method failed its check, against internal photoemission from one group on 12 channels and photoemission from seven groups on silicon. Between channels, a change in the insulator's conduction edge over the channel's valence edge was 0.68 eV off (root mean square), where 0.5 was allowed and predicting no change gives 0.70. A change of insulator was 0.69 eV off for electrons, against 0.64, and 0.87 for holes, against 0.92. Without silica, both were about twice as far off as predicting no change. Against internal photoemission, the conduction edges of insulators other than silica lay 0.5 eV too low on silicon, on average, and 0.5 eV too high on germanium. Barriers for holes were 0.7 eV too high on average, and Al₂O₃'s and HfO₂'s on silicon 0.9 to 2.3 eV too high. Nine of the alloy channels weren't compared, SiGe among them. The channel's gap, which the barrier for electrons subtracts, is unchecked, as are the density, the permittivity and the bonds.", "properties": {}}, "caveats": ["The potential feels no long-range field, and it sets where the ions near the interface end up, and so the interface's dipole. Melting eight pairs again in r²SCAN moved their mean barriers by up to 0.7 eV, and the standard errors leave that out.", "A stack has a gap if r²SCAN gives it over 0.3 eV at its one k-point. The others are averaged in, and the mean is unsound if they are the majority.", "By our own rule, a cell is partly crystallised if its cations' strongest Bragg peak is over half a perfect crystal's. Glassy ones have 0.15 to 0.4 of it, and some lie between.", "The hybrid's gaps of these glasses can miss those of real films by about 2 eV either way. Silica's is 9.9 eV against a measured 8.9 (Afanas'ev and Stesmans, 2000)."], "against_photoemission": "This very pair wasn't compared. In the check's Al₂O₃ on Ge, the insulator's conduction edge over the channel's valence edge is 0.58 eV above one group's measured value, and the barrier for holes is 0.48 eV above what follows from that group's gap of the insulator. This design may miss by another amount.", "percent_of_stacks_with_a_gap": 100.0, "channel_gap_ev": 0.618, "values": {"electron_barrier_ev": 2.38, "hole_barrier_ev": 3.842, "insulator_gap_ev": 6.84, "density_g_cm3": 4.182, "optical_permittivity": 2.951}, "standard_errors_of_sampling": {"electron_barrier_ev": 0.168, "hole_barrier_ev": 0.144, "insulator_gap_ev": 0.082, "density_g_cm3": 0.045, "optical_permittivity": 0.032}, "standard_deviation_between_stacks_ev": 0.442, "with_the_glass_edges_from": {"r2scan": {"electron_barrier_ev": 1.673, "hole_barrier_ev": 2.144}, "hse06": {"electron_barrier_ev": 1.932, "hole_barrier_ev": 2.944}, "dielectric_dependent_pbe0_at_rest": {"electron_barrier_ev": 2.598, "hole_barrier_ev": 3.949}}, "tests_of_the_structures": {"stacks": {"calculated": 10, "passed": 10}, "cells_of_the_glass": {"calculated": 6, "passed": 6}}, "definitions": "The barrier for holes is the channel's valence edge less the insulator's, and that for electrons is the insulator's conduction edge less the channel's. By our own rule, the glass's valence edge passes over one filled level for every 20 anions, which in oxides usually puts it 0.2 to 0.7 eV under the highest, and with nitrogen can put it further. Its conduction edge passes over up to as many empty levels that are spread over fewer than ten atoms.", "run_times": ["r²SCAN and HSE06 on the channel's crystal in our DFT code (8 atoms): 44 s on 16 vCPUs (Intel Xeon).", "melt and quench of the insulator on the channel with PET-MAD, 10 runs (239 atoms): 634 to 2,091 s each on 16 vCPUs (AMD EPYC, Intel Xeon).", "r²SCAN relaxation of the stack in our DFT code, 10 runs (239 atoms): 152 to 1,148 s each on 16 vCPUs (AMD EPYC, Intel Xeon).", "melt, quench and vibrations of the glass with PET-MAD, on its energy's gradient, 6 runs (119 atoms): 4,141 to 4,448 s each on 4 vCPUs (AMD EPYC).", "r²SCAN relaxation of the glass in our DFT code, 6 runs (119 atoms): 109 to 292 s each on 16 vCPUs (AMD EPYC).", "levels of the glass in our DFT code, once with HSE06 and twice with dielectric-dependent PBE0, 6 runs (119 atoms): 168 to 453 s each on 16 vCPUs (AMD EPYC, Intel Xeon)."]}